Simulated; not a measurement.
{"formula": "BaO", "space_group": "P6_3/mmc", "property": "band gap's change with temperature", "method": {"name": "the non-adiabatic theory of Allen, Heine and Cardona, with r²SCAN's electrons and harmonic phonons from displaced atoms in a supercell, and a learned potential's thermal expansion", "program": "VASP 6.6.1, with our DFT code for the Born charges, the electronic permittivity and the expansion's effect on the gap; UPET 0.3.1 for the learned potentials; phonopy 4.13.0 to test the phonons; and our own scripts for the force constants, the longest polar waves, Fröhlich's estimate and the expansion", "known_error": "In our tests on tetrahedral group IV, III–V and II–VI semiconductors, 12 slopes near 300 K were typically 12% off measurement, mostly too gentle, and 15 zero-point shifts 40% off (most against the values in Miglio et al., arXiv:2011.12765), mostly too large in size, but other crystals may err far more: in LiH the method missed nearly all of the gap's measured fall from 0 to 300 K."}, "notes": ["Each shift, and each change of the cell, is from the static crystal, whose atoms are at rest. A band edge's shift is positive upward in energy. The edges' wave vectors are the ground state's, and a real or warm crystal may order its valleys otherwise. Excitons, spin–orbit coupling and the phonons' anharmonicity are left out.", "The thermal expansion is by the quasi-harmonic approximation to first order, in the learned potential PET-OMAD, on a structure that the potential relaxed and DFT didn't. Its strains are put on the cell that is given, and DFT gives their effect on the gap.", "Such potentials' expansions are typically 10 to 20% off measurement, and sometimes far more, and they often err on which axis expands more.", "The phonons were calculated in one supercell, of 72 atoms and with one wave vector for its electrons, and interpolated to a mesh of 28×28×16, with a correction for longer polar waves.", "A broadening of the levels by 20 meV leaves the polar phonons' part of the slope unsure by about 20%, and usually too steep.", "Fröhlich's binding, αħω, is what the field of the polar phonons alone would give a carrier at its band edge, and is only for comparison. Its mass is the square of the mean of √m over directions and over the edge's bands, a polar phonon's energy from the edge.", "The gap at 300 K is the ground state's gap plus the shift, so it has that gap's error.", "The remaining notes are on the crystal's structure and ground state.", "A real form can lie above another if it is made at high pressure or temperature. DFT can also misrank two forms, as r²SCAN puts rutile above anatase, and hcp Co above bcc.", "The gap in r²SCAN is typically 20 to 30% too narrow, by our tests."], "caution": "Some of these results are doubtful; see the notes after them.", "values": {"slope_at_300_K_meV_per_K": -0.29, "zero_point_shift_meV": -274, "shift_at_300_K_meV": -295, "change_from_0_to_300_K_meV": -21, "band_gap_at_300_K_in_r²SCAN_eV": 2.6, "by_vibrations_at_a_fixed_lattice": {"slope_at_300_K_meV_per_K": -0.25, "zero_point_shift_meV": -270, "shift_at_300_K_meV": -283}, "by_thermal_expansion": {"slope_at_300_K_meV_per_K": -0.04, "zero_point_shift_meV": -5, "shift_at_300_K_meV": -13}, "valence_edge_at_a_fixed_lattice": {"at": "Γ", "slope_at_300_K_meV_per_K": 0.24, "zero_point_shift_meV": 167, "shift_at_300_K_meV": 195}, "conduction_edge_at_a_fixed_lattice": {"at": "M", "slope_at_300_K_meV_per_K": -0.01, "zero_point_shift_meV": -103, "shift_at_300_K_meV": -88}, "frohlich_coupling": {"hole": 3.3, "electron": 2.5}, "frohlich_binding_meV": {"hole": 164, "electron": 124}, "frohlich_mass_m_e": {"hole": 1.0, "electron": 0.59}, "mean_electronic_permittivity": 4.2, "mean_static_permittivity": 24.5, "mean_polar_phonon_meV": 50, "mean_phonon_meV": 21, "rms_displacement_along_one_axis_pm": {"O": {"0 K": 7.1, "300 K": 12.1}, "Ba": {"0 K": 3.8, "300 K": 9.5}}, "volume_change_in_a_learned_potential_percent": {"0 K": 0.64, "300 K": 1.73}, "axes_change_at_300_K_in_a_learned_potential_percent": {"a": 0.59, "c": 0.53}}, "measured": ["Measured on BaO (rocksalt, Fm-3m): band gap 4.0 eV.", "Measured on BaO (Fm-3m): electronic permittivity 3.9 (from n squared).", "Measured on BaO (Fm-3m): electronic permittivity 4 (298 K).", "Measured on BaO (Fm-3m): electronic permittivity 4 (square of refractive index).", "Measured on BaO (Fm-3m): static permittivity 34 (dielectric measurement up to radio frequencies).", "Measured on BaO (rocksalt, Fm-3m): static permittivity 34.", "Measured on BaO (Fm-3m): static permittivity 34 (298 K)."], "structure": {"cell": {"a": 3.787, "c": 6.616}, "sites": [["Ba", "2c", "1/3", "2/3", 0.25], ["O", "2a", 0, 0, 0]], "relaxed_in": "r²SCAN", "starting_structure": "a calculated one from the Materials Project"}, "ground_state": {"method": "r²SCAN", "program": "our DFT code", "energy_above_hull_meV_per_atom": 15, "band_gap_eV": 2.9, "magnetic_order": "none"}, "notes_on_the_results": {"notes": ["A second learned potential, PET-MAD, gives its own expansion, likewise of a structure that it relaxed, which moves the gap by −5 meV at 0 K and −12 meV at 300 K, with a slope of −0.035 meV/K.", "Halving that mesh moves the shifts at 0 and 300 K by 13 and 13 meV, and the slope by 0.00 meV/K.", "Another valley lies close to the valence edge, and may shift differently.", "In VASP's runs for the vibrations, the gap between the wave vectors of the ground state's edges is 2.90 eV before any shift.", "The remaining notes are on the crystal's structure and ground state.", "The crystal lies 15 meV per atom above another structure of this formula, a measured one (COD 9008599) in space group Fm-3m."]}, "run_times": {"this_property": ["Our DFT code, r²SCAN single point, 8 runs (4 atoms): from 6 s (196 k-points) to 8 s (600 k-points) on 4 vCPUs (AMD EPYC), summing to 55 s.", "Our DFT code, r²SCAN DFPT permittivity and Born charges with their ground state (4 atoms, 196 k-points, further k-points of its own for the field's response): 11 s on 4 vCPUs (AMD EPYC).", "The learned potential PET-OMAD, relaxation, and quasi-harmonic phonons in supercells (4-atom unit cell): 50 s on 4 vCPUs (AMD EPYC).", "Our DFT code, r²SCAN single point with band energies, 10 runs (4 atoms, 144 k-points): from 5 s (bands at 48 k-points) to 8 s (bands at 39 k-points) on 4 vCPUs (AMD EPYC), summing to 65 s.", "The learned potential PET-MAD, relaxation, and quasi-harmonic phonons in supercells (4-atom unit cell): 76 s on 4 vCPUs (AMD EPYC)."]}}